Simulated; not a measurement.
{"formula": "Rb3Sb", "space_group": "P6_3/mmc", "property": "Bader charges", "method": {"name": "r²SCAN+rVV10, with Bader's analysis of the density", "program": "our DFT code", "known_error": "In our tests on over 100 crystals, our DFT code's and VASP's mean charges of an element differed by 0.01 e in the median, and by about 0.3 e at most, in perchlorates, where our DFT code's match a calculation with all the electrons."}, "notes": ["A Bader charge is not an oxidation state: in a salt it's usually smaller, and in an alloy it also counts how the atoms share the space.", "Our own script averages the atoms' charges, and gives any maximum of the density on a bond between two like atoms of a non-metal or metalloid to those atoms.", "The values leave out spin–orbit coupling."], "caution": "The crystal's structure or ground state is in some doubt; see the notes after the results.", "structure": {"cell": {"a": 6.306, "c": 11.124}, "sites": [["Rb", "2b", 0, 0, 0.25], ["Rb", "4f", "1/3", "2/3", 0.5837], ["Sb", "2c", "1/3", "2/3", 0.25]], "relaxed_in": "r²SCAN+rVV10", "starting_structure": "a calculated one from the Materials Project"}, "values": {"mean_charges_e": {"Rb": 0.67, "Sb": -2.02}, "mean_basin_volumes_Å3": {"Rb": 35.8, "Sb": 79.8}}, "ground_state": {"method": "r²SCAN+rVV10", "program": "our DFT code", "energy_above_hull_meV_per_atom": 0, "magnetic_order": "none"}, "notes_on_the_results": {"notes": ["The basins leave out 2% of the cell, where the density is under 0.001 electrons per bohr³.", "The remaining notes are on the crystal's structure and ground state.", "In r²SCAN+rVV10, a gap as narrow as this crystal's is often half the real one, or less."]}, "run_times": {"this_property": ["Our DFT code, r²SCAN+rVV10 single point with Bader charges (8 atoms, 144 k-points): 14 s on 4 vCPUs (AMD EPYC)."]}}